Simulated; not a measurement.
{"formula": "Rb2Cu2ThTe4", "space_group": "C2/m", "property": "spin–orbit splittings at the band edges", "method": {"name": "r²SCAN with spin–orbit coupling", "program": "dft", "known_error": "In our tests on 11 semiconductors with no atom heavier than tellurium, r²SCAN's split-off energies were typically 5% under the measured ones (in Carrier and Wei, arXiv:cond-mat/0403409), while its gaps are usually too narrow, and its spin splittings have had only one test against measurement (Sakano et al., arXiv:1205.3005)."}, "notes": ["The bands, and so the gap, were made self-consistent with spin–orbit coupling, with no atom moved.", "The crystal has an inversion, which with time reversal keeps every level twofold, so no band's spins are split.", "The remaining notes are on the crystal's structure and ground state.", "r²SCAN+rVV10 puts Cu's and Ag's filled d levels too high, so such a compound's gap is typically 0.6 to 1.1 eV too narrow, and can close."], "caution": "Some of these results are doubtful; see the notes after them.", "values": {"r²SCAN_gap_without_the_coupling_eV": 0.64, "r²SCAN_gap_with_the_coupling_eV": 0.59, "valence_top_at": "Γ", "conduction_bottom_at": "Γ", "valence_spin_splitting_meV": 0, "valence_spin_splitting_coefficient_α_eV_Å": 0, "conduction_spin_splitting_meV": 0, "conduction_spin_splitting_coefficient_α_eV_Å": 0}, "structure": {"cell": {"a": 16.077, "b": 4.415, "c": 8.565, "beta": 109.03}, "sites": [["Rb", "4i", 0.1383, 0, 0.5613], ["Cu", "4i", 0.3244, 0, 0.0113], ["Th", "2a", 0, 0, 0], ["Te", "4i", 0.2029, 0, 0.1708], ["Te", "4i", 0.4788, 0, 0.2436]], "relaxed_in": "r²SCAN+rVV10", "starting_structure": "a calculated one from the Alexandria database"}, "ground_state": {"method": "r²SCAN+rVV10", "program": "dft", "energy_above_hull_meV_per_atom": 2, "magnetic_order": "none"}, "notes_on_the_results": {"notes": ["Without the coupling, the valence edge at Γ has three levels within 607 meV. With it, the second pair of levels there lies 317 meV lower than the first, and the third 716 meV lower. The closest fit to one threefold level has a split-off energy of 330 meV. That doesn't count as a value, since levels so far apart may be unrelated, and fit by chance.", "Without the coupling, the conduction edge isn't a threefold level that lies clear of the other bands, so it gets no split-off energy."]}, "run_times": {"this_property": ["r²SCAN single point, 2 runs (9 atoms): 12 s (36 k-points) and 23 s (144 k-points) on 4 vCPUs.", "r²SCAN single point with band energies (9 atoms, 80 k-points, bands at 141 k-points): 8 s on 16 vCPUs (AMD EPYC).", "r²SCAN single point with band energies (9 atoms, 80 k-points, bands at 11 k-points): 17 s on 4 vCPUs (AMD EPYC).", "r²SCAN+SOC single point with band energies (9 atoms, 60 k-points, with a search for the band edges over many further k-points): 17 s on 16 vCPUs (AMD EPYC).", "Together these used 10 vCPU-minutes."]}}